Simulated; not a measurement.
{"formula": "Ba3YIn4", "space_group": "P4/mmm", "property": "Bader charges", "method": {"name": "r²SCAN, with Bader's analysis of the density", "program": "our DFT code", "known_error": "In our tests on over 100 crystals, our DFT code's and VASP's mean charges of an element differed by 0.01 e in the median, and by about 0.3 e at most, in perchlorates, where our DFT code's match a calculation with all the electrons."}, "notes": ["Sites are numbered by element in the order of the structure's list, and are given only where an element's atoms differ by 0.05 e or more.", "A Bader charge is not an oxidation state: in a salt it's usually smaller, and in an alloy it also counts how the atoms share the space.", "Our own script averages the atoms' charges, and gives any maximum of the density on a bond between two like atoms of a non-metal or metalloid to those atoms.", "Electrons between the atoms, as in an electride, count as an atom's unless the density has a maximum there."], "caution": "The crystal's structure or ground state is in some doubt; see the notes after the results.", "values": {"mean_charges_e": {"Ba": 1.11, "Y": 1.48, "In": -1.2}, "charges_of_unlike_sites_e": {"In1": -1.12, "In2": -1.29}, "mean_basin_volumes_Å3": {"Ba": 30.7, "Y": 19.6, "In": 42.5}}, "structure": {"cell": {"a": 4.067, "c": 17.039}, "sites": [["Ba", "1a", 0, 0, 0], ["Ba", "2g", 0, 0, 0.2659], ["Y", "1b", 0, 0, 0.5], ["In", "2h", 0.5, 0.5, 0.1305], ["In", "2h", 0.5, 0.5, 0.4059]], "relaxed_in": "r²SCAN", "starting_structure": "a calculated one from the Alexandria database"}, "ground_state": {"method": "r²SCAN", "program": "our DFT code", "energy_above_hull_meV_per_atom": 56, "magnetic_order": "antiferromagnetic", "kind_of_order_is_decided_in_this_method": false}, "notes_on_the_results": {"notes": ["The remaining notes are on the crystal's structure and ground state.", "The magnetic order is undecided, since the lowest states are too close to rank with confidence. Only some starts reach its moments, and DFT often gives such a metal moments that the real one lacks, so this one's may not be real."]}, "run_times": {"this_property": ["Our DFT code, r²SCAN single point with Bader charges, 2 runs (16 atoms, 144 k-points, spin-polarised): 93 s to 1.7 min each on 16 vCPUs (AMD EPYC)."]}}